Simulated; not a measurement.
{"formula": "CaMgSn", "space_group": "Pnma", "property": "Raman spectrum", "method": {"name": "harmonic modes at Γ, from force constants by perturbation theory in r²SCAN", "program": "The DFT code, with our own scripts for the modes and their symmetries", "known_error": "In our tests on 8 metals, half of 23 measured Raman lines were met within 2.1%, but three were 13 to 15% off."}, "notes": ["The lines' areas aren't calculated.", "The k-points can move a metal's low modes far: in our tests a denser mesh raised one by half in one metal, and made a large imaginary one real in another.", "The values leave out spin–orbit coupling."], "caution": "Some of these results are doubtful; see the notes after them.", "structure": {"cell": {"a": 7.869, "b": 4.694, "c": 8.748}, "sites": [["Ca", "4c", 0.019, 0.25, 0.1837], ["Mg", "4c", 0.1435, 0.25, 0.5634], ["Sn", "4c", 0.2663, 0.25, 0.8848]], "relaxed_in": "r²SCAN", "starting_structure": "a measured one from the Crystallography Open Database"}, "values": {"lines_allowed_by_symmetry": 18, "strongest_line_cm-1": null, "strongest_line_percent_of_area": null, "strongest_line_efficiency_1e-9_per_cm_per_sr": null, "total_efficiency_1e-9_per_cm_per_sr": null, "lines": [{"frequency_cm-1": 67, "symmetry": "Ag", "kinetic_energy_and_motion": "Sn 82%"}, {"frequency_cm-1": 85, "symmetry": "B3g", "kinetic_energy_and_motion": "Sn 90%"}, {"frequency_cm-1": 88, "symmetry": "B1g", "kinetic_energy_and_motion": "Sn 90%"}, {"frequency_cm-1": 92, "symmetry": "Ag", "kinetic_energy_and_motion": "Sn 87%"}, {"frequency_cm-1": 101, "symmetry": "B2g", "kinetic_energy_and_motion": "Sn 94%"}, {"frequency_cm-1": 119, "symmetry": "B2g", "kinetic_energy_and_motion": "Sn 92%"}, {"frequency_cm-1": 137, "symmetry": "Ag", "kinetic_energy_and_motion": "Ca 85%"}, {"frequency_cm-1": 138, "symmetry": "B1g", "kinetic_energy_and_motion": "Ca 86%"}, {"frequency_cm-1": 145, "symmetry": "B3g", "kinetic_energy_and_motion": "Ca 98%"}, {"frequency_cm-1": 149, "symmetry": "Ag", "kinetic_energy_and_motion": "Ca 68%, Mg 25%"}, {"frequency_cm-1": 152, "symmetry": "B2g", "kinetic_energy_and_motion": "Ca 81%"}, {"frequency_cm-1": 165, "symmetry": "B2g", "kinetic_energy_and_motion": "Ca 87%"}, {"frequency_cm-1": 195, "symmetry": "B2g", "kinetic_energy_and_motion": "Mg 92%"}, {"frequency_cm-1": 207, "symmetry": "Ag", "kinetic_energy_and_motion": "Mg 71%, Ca 26%"}, {"frequency_cm-1": 230, "symmetry": "Ag", "kinetic_energy_and_motion": "Mg 89%"}, {"frequency_cm-1": 233, "symmetry": "B1g", "kinetic_energy_and_motion": "Mg 84%"}, {"frequency_cm-1": 235, "symmetry": "B3g", "kinetic_energy_and_motion": "Mg 91%"}, {"frequency_cm-1": 251, "symmetry": "B2g", "kinetic_energy_and_motion": "Mg 81%, Ca 19%"}], "optical_modes_by_where_symmetry_allows_them": {"Raman": "6Ag + 3B1g + 6B2g + 3B3g", "infrared": "5B1u + 2B2u + 5B3u", "neither Raman nor infrared": "3Au"}}, "ground_state": {"method": "r²SCAN", "program": "dft", "energy_above_hull_meV_per_atom": 0, "magnetic_order": "none"}, "notes_on_the_results": {"notes": ["In r²SCAN the crystal has no gap, so any laser would be in resonance.", "A separate calculation of its harmonic spectrum, by frozen waves, found no imaginary mode at its own wavevectors.", "The remaining notes are on the crystal's structure and ground state.", "Learned potentials relaxed some other structures of this formula and put them higher, and DFT didn't calculate them, so one may still be lower.", "The ground state's bands, in r²SCAN, touch or overlap only slightly, and that functional can close a real gap."]}, "run_times": {"this_property": ["r²SCAN DFPT Γ-point phonons with their ground state (12 atoms, 280 k-points): 15 min on 16 vCPUs (AMD EPYC)."]}}